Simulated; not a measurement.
{"formula": "Sr2RhO4", "space_group": "I4_1/acd", "property": "magnetocrystalline anisotropy and orbital moments", "method": {"name": "r²SCAN with spin–orbit coupling, by second variation with a local stand-in for r²SCAN's exchange–correlation kernel in the spins' response", "program": "dft", "known_error": "On 20 ferromagnetic metals in our tests, given their measured structures and orders, it had the measured easy direction for 15 and the anisotropy constant within a factor of two for 10, but another order can reverse its sign."}, "notes": ["These values belong to the calculated collinear order, which may well not be the real one, and another order would have others.", "The finest k-mesh has 1,080 points, with 208 empty bands and a smearing of 0.1 eV.", "An element's sites are numbered as they come in the structure.", "The remaining notes are on the crystal's structure and ground state.", "Without a U, r²SCAN can turn an insulating oxide or halide with moments into a metal.", "r²SCAN can give a metal moments that are too large, or that the real one lacks, and can choose the wrong order."], "caution": "The crystal's structure or ground state is in some doubt; see the notes after the results.", "values": {"anisotropy_constant_MJ_per_m3": null}, "structure": {"origin_choice": 2, "cell": {"a": 5.447, "c": 25.846}, "sites": [["Sr", "16d", 0, 0.25, 0.0508], ["Rh", "8a", 0, 0.25, 0.375], ["O", "16d", 0, 0.25, 0.2953], ["O", "16f", 0.2001, 0.4501, 0.125]], "relaxed_in": "r²SCAN", "starting_structure": "a calculated one from the Materials Project"}, "ground_state": {"method": "r²SCAN", "program": "dft", "energy_above_hull_meV_per_atom": 0, "magnetic_order": "ferromagnetic", "kind_of_order_is_decided_in_this_method": false}, "notes_on_the_results": {"notes": ["None of the figures below is given as a value, since it is an oxide or a halide that comes out as a metal, which is often false and then spoils the anisotropy.", "Spin–orbit coupling is added to the collinear state by second variation. In r²SCAN the spin moments within atomic spheres are Rh 0.52, O2 0.14 μB. The net spin moment gives μ₀M = 0.12 T.", "The spins come out lying in the plane at right angles to c. Along c they cost 1.25 meV per magnetic atom more, so K = −2.09 MJ/m³, to within about 0.19 from the k-points and their smearing.", "Orbital moments within atomic spheres, in second variation, with the spins along c and then along [1 −1 0], and positive where parallel to the atom's spin: Rh 0.063 and 0.073; O2 0.001 and 0.014; O1 0.003 and 0.002 μB.", "The remaining notes are on the crystal's structure and ground state.", "The crystal's relaxation began in space group C2/c with 28 atoms in the primitive cell, and ended within 0.03 Å of the higher symmetry of space group I4_1/acd.", "The magnetic order is undecided, since the lowest states are too close to rank with confidence.", "The ground state leaves out spin–orbit coupling, which is strong on Rh, and can change or remove the moments, and with them the order and any gap."]}, "run_times": {"this_property": ["r²SCAN single point with force-theorem magnetic anisotropy, 2 runs (28 atoms, 135 k-points, spin-polarised): 1.8 min and 9.8 min (1,080-point k-mesh for the non-self-consistent bands) on 16 vCPUs (AMD EPYC).", "pymatgen, Ewald sums of magnetic dipoles: 1 s on 4 vCPUs (AMD EPYC).", "Together these used 3.1 vCPU-hours."]}}